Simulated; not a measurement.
{"layers_of": "Al", "formula": "Al", "series": "Only the coverage changes.", "face": "γ-TiAl(110)", "about": "Part of a network of reactions for the thermal atomic layer deposition of TiAl on itself. The slab was cut from the crystal at rev-vdW-DF2's lattice (a = 2.808, c = 4.064 Å), and is 8.4 Å thick, with its lowest 57% of atoms held and Al outermost. Its indices are those of the usual four-atom cell, whose a is √2 times that one. In rev-vdW-DF2 it had the lowest surface energy, by only 1 to 3%, of 8 endings of 5 low-index faces that aren't polar, each in its smallest cell, at chemical potentials midway between those of the film's equilibria with its two neighbouring solids. In rev-vdW-DF2's tests of this slab with Cl, CO and an adatom, a finer k-mesh than the energies' moved an energy of adsorption by up to 0.02 eV (1.3%), a wider cell (where the site was the same) by 0.02 eV (1.4%), and more held layers by 0.09 eV (6.0%), where the percentages are of those energies' mean size. The film is taken to be this form of the crystal, though it may grow in another, or be amorphous. The clean slab has no moment in rev-vdW-DF2, but r²SCAN+rVV10 has a magnetic state that is 5 meV an atom lower, which isn't used.", "method": "Plane-wave PAW DFT in our DFT code. rev-vdW-DF2 made the structures and vibrations, from starts that learned potentials proposed, and r²SCAN+rVV10, optB88-vdW and RPBE are single points on those structures. optB88-vdW is close kin to rev-vdW-DF2, so their agreement shows little. RPBE has no dispersion, so it binds large fragments too weakly, to the slab and to each other. A star marks what is adsorbed. Energies are electronic, with no zero-point energy unless they say so. PET-MAD ran with D3 dispersion. The slab is Al48Ti36, with its lowest 48 atoms held, in a cell of 1.37 nm² by 25 Å, with a dipole correction. Its k-mesh is 2×2 shifted for structures and 3×3 for energies, which are extrapolated from a Gaussian smearing of 0.2 eV. Each energy had a search for lower electronic states. rev-vdW-DF2's also tested for a magnet, and the other methods have spin only where it found one. Each layer is the lowest that was found with every copy whole and touching the slab, and with no atom of the slab over about 1.8 Å from its site. It has to repeat with the cell, so an order that doesn't fit is missed. Copies may not come within bonding distance, of about 1.25 single bonds, except by metal, Si or B atoms, or as bare P. Nothing here tests a layer against breaking up, or against a compound of the film.", "known_errors": ["Against 9 binding energies of H, O and small molecules on Ru, Rh and Ir, derived from measurements, the mean absolute error was 0.33 eV (29% of the mean size) in rev-vdW-DF2, 0.49 (43%) in r²SCAN+rVV10, 0.33 (29%) in optB88-vdW and 0.29 (25%) in RPBE. In rev-vdW-DF2, all of them were too strong. RPBE's error is mostly that of NH₃ and two alkanes, which it binds too weakly or not at all. In rev-vdW-DF2, 7 differences between them of over 0.2 eV (0.61 on average) were 25% off, and 100% had the right sign. So rev-vdW-DF2 missed our pass mark (0.2 eV and 25%, with differences under 50% off and 85% right in sign). Trends between faces are barely tested. No measured case had a halogen, a precursor or a large ligand, or was on Mo or a compound.", "Against the 7 densest layers seen in vacuum on Ru and Rh, the mean absolute error was 0.10 of a layer (17% of the mean size) in rev-vdW-DF2, 0.14 (23%) in r²SCAN+rVV10, 0.10 (17%) in optB88-vdW and 0.08 (14%) in RPBE. Ours end where one more molecule binds by under 30 kT, partly at assumed temperatures, and Cl's and Br's were 56% and 31% too dense in rev-vdW-DF2, though slow sticking may limit the measured ones. Against 2 measured falls of binding with coverage on Ru, the mean absolute error was 0.18 eV (41% of the mean size) in rev-vdW-DF2, 0.15 (34%) in r²SCAN+rVV10, 0.18 (40%) in optB88-vdW and 0.07 (16%) in RPBE. So rev-vdW-DF2 met our pass mark (20% in the layers, and 0.2 eV and 50% in the falls). No measured case was of a large ligand, or on Mo or a compound.", "For 42 random fragments and faces, a search twice as long from another seed differed by 0.010 eV a copy on average over 216 counts (4% of their mean change with coverage), and 0.24 at worst, where no atom of the slab had moved by over 0.8 Å. Where one had, it was 0.037 eV a copy on average over 69 counts (11% of their mean change with coverage), and 0.23 at worst.", "In 54 random cases with no spin in the narrower cells, VASP's r²SCAN+rVV10 gave the changes in a copy's mean energy with coverage within 0.011 eV of this program's on average (2.4% of their mean size), and 0.05 eV at worst."], "search": "At each count the learned potential PET-MAD began 64 to 96 relaxations, of ordered and random arrangements and of changes to the lowest. Another learned potential also ranked the lowest, with short anneals. DFT relaxed up to 4 of each count, and a lower one may exist.", "reaction": "Al(solid) → Al*", "how_to_read": "A further copy's energy is the mean for those added since the row before. Structures have z from the clean slab's highest atom. Only the last listed copy vibrates, with everything else still, and it needn't be a typical one.", "clean_face_in_rev-vdW-DF2": {"sides_Å": [[12.19, 0.0], [-4.06, 11.23]], "repeats_of_its_smallest_cell": 12, "work_function_eV": 4.29, "highest_atoms_Å": "Ti 6.10 0.00 -1.32; Ti 2.03 0.00 -1.32; Ti 10.16 0.00 -1.32; Ti 6.09 2.81 -1.32; Ti 2.03 2.81 -1.32; Ti 10.16 2.81 -1.32; Ti 6.09 5.62 -1.32; Ti 2.03 5.62 -1.32; Ti -2.03 5.62 -1.32; Ti 6.09 8.43 -1.32; Ti 2.03 8.43 -1.32; Ti -2.03 8.42 -1.32; Al 8.13 1.40 0.00; Al 4.06 1.40 0.00; Al 0.00 1.40 0.00; Al 8.13 4.21 0.00; Al 4.06 4.21 0.00; Al 0.00 4.21 0.00; Al 8.13 7.02 0.00; Al 4.06 7.02 0.00; Al 0.00 7.02 0.00; Al 8.13 9.83 0.00; Al 4.06 9.83 0.00; Al 0.00 9.83 0.00"}, "layers": [{"copies": 1, "per_nm²": 0.7, "each_further_copy_eV": {"rev-vdW-DF2": 0.23, "r²SCAN+rVV10": 0.3, "optB88-vdW": 0.2, "RPBE": 0.3, "range": "0.10 eV, 39% of their mean size (0.10 eV without RPBE)", "signs": "agree"}, "in_rev-vdW-DF2": {"copies_by_their_bonds": {"Al to 4 Al and 1 Ti": 1}, "bonds_to_the_slab_Å": {"Al–Al": "2.79", "Al–Ti": "2.68"}, "mean_bader_charge_e": -0.16, "work_function_eV": 4.38, "largest_move_of_a_slab_atom_Å": 0.17, "the_last_copy's_wavenumbers_cm-1": "82 184 195", "structure_Å": "Al -2.03 2.81 1.19"}}, {"copies": 3, "per_nm²": 2.2, "each_further_copy_eV": {"rev-vdW-DF2": -0.21, "r²SCAN+rVV10": -0.22, "optB88-vdW": -0.22, "RPBE": -0.19, "range": "0.03 eV, 14% of their mean size (0.01 eV without RPBE)", "signs": "agree"}, "mean_of_all_copies_eV": {"rev-vdW-DF2": -0.06, "r²SCAN+rVV10": -0.05, "optB88-vdW": -0.08, "RPBE": -0.03}, "in_rev-vdW-DF2": {"copies_by_their_bonds": {"Al to 4 Al and 1 Ti": 3}, "bonds_to_the_slab_Å": {"Al–Al": "2.76 to 2.94", "Al–Ti": "2.72 to 2.85"}, "to_the_nearest_other_copy_Å": "2.62", "contacts_of_bonding_length_between_copies": {"Al–Al": 2}, "mean_bader_charge_e": -0.14, "work_function_eV": 4.37, "largest_move_of_a_slab_atom_Å": 0.11, "the_last_copy's_wavenumbers_cm-1": "186 194 207", "structure_Å": "Al 2.03 8.42 1.50; Al 6.09 -0.20 1.29; Al 2.03 5.81 1.29"}}, {"copies": 6, "per_nm²": 4.4, "each_further_copy_eV": {"rev-vdW-DF2": -0.1, "r²SCAN+rVV10": -0.07, "optB88-vdW": -0.11, "RPBE": -0.07, "range": "0.04 eV, of values near zero (0.04 eV without RPBE)", "signs": "agree"}, "mean_of_all_copies_eV": {"rev-vdW-DF2": -0.08, "r²SCAN+rVV10": -0.06, "optB88-vdW": -0.1, "RPBE": -0.05}, "in_rev-vdW-DF2": {"copies_by_their_bonds": {"Al to 4 Al and 1 Ti": 6}, "bonds_to_the_slab_Å": {"Al–Al": "2.70 to 2.99", "Al–Ti": "2.77 to 2.87"}, "to_the_nearest_other_copy_Å": "2.67 to 2.70", "contacts_of_bonding_length_between_copies": {"Al–Al": 5}, "mean_bader_charge_e": -0.09, "work_function_eV": 4.51, "largest_move_of_a_slab_atom_Å": 0.11, "the_last_copy's_wavenumbers_cm-1": "157 170 229", "structure_Å": "Al 2.04 8.57 1.49; Al 2.03 11.26 1.44; Al 2.01 5.89 1.37; Al 6.11 8.14 1.37; Al 6.09 2.77 1.44; Al 6.09 5.46 1.49"}}, {"copies": 9, "per_nm²": 6.6, "each_further_copy_eV": {"rev-vdW-DF2": -0.15, "r²SCAN+rVV10": -0.1, "optB88-vdW": -0.16, "RPBE": -0.1, "range": "0.06 eV, 47% of their mean size (0.06 eV without RPBE)", "signs": "agree"}, "mean_of_all_copies_eV": {"rev-vdW-DF2": -0.1, "r²SCAN+rVV10": -0.07, "optB88-vdW": -0.12, "RPBE": -0.07}, "in_rev-vdW-DF2": {"copies_by_their_bonds": {"Al to 4 Al and 1 Ti": 9}, "bonds_to_the_slab_Å": {"Al–Al": "2.71 to 3.01", "Al–Ti": "2.77 to 2.90"}, "to_the_nearest_other_copy_Å": "2.67 to 2.78", "contacts_of_bonding_length_between_copies": {"Al–Al": 8}, "mean_bader_charge_e": -0.06, "work_function_eV": 4.58, "largest_move_of_a_slab_atom_Å": 0.1, "the_last_copy's_wavenumbers_cm-1": "159 177 209", "structure_Å": "Al -2.03 11.20 1.48; Al 10.17 2.89 1.47; Al 10.19 0.19 1.51; Al 10.16 5.65 1.48; Al 2.02 8.09 1.39; Al -2.03 8.43 1.47; Al 6.11 8.75 1.39; Al 2.01 5.43 1.51; Al 2.02 2.73 1.47"}}, {"copies": 12, "per_nm²": 8.8, "each_further_copy_eV": {"rev-vdW-DF2": -0.29, "r²SCAN+rVV10": -0.22, "optB88-vdW": -0.28, "RPBE": -0.24, "range": "0.07 eV, 27% of their mean size (0.07 eV without RPBE)", "signs": "agree"}, "mean_of_all_copies_eV": {"rev-vdW-DF2": -0.15, "r²SCAN+rVV10": -0.11, "optB88-vdW": -0.16, "RPBE": -0.11}, "in_rev-vdW-DF2": {"copies_by_their_bonds": {"Al to 4 Al and 1 Ti": 12}, "bonds_to_the_slab_Å": {"Al–Al": "2.85 to 2.86", "Al–Ti": "2.89"}, "to_the_nearest_other_copy_Å": "2.81", "contacts_of_bonding_length_between_copies": {"Al–Al": 12}, "mean_bader_charge_e": -0.04, "work_function_eV": 4.71, "largest_move_of_a_slab_atom_Å": 0.08, "the_last_copy's_wavenumbers_cm-1": "169 170 174", "structure_Å": "Al 6.10 2.81 1.50; Al 10.16 2.81 1.50; Al -2.03 8.43 1.50; Al -2.03 5.62 1.50; Al 2.03 11.24 1.50; Al 2.03 8.43 1.50; Al 6.10 8.43 1.50; Al 6.10 5.62 1.50; Al 2.03 2.81 1.50; Al 2.03 5.62 1.50; Al 2.03 0.01 1.50; Al 10.16 0.01 1.50"}}, {"copies": 15, "per_nm²": 11.0, "each_further_copy_eV": {"rev-vdW-DF2": -0.14, "r²SCAN+rVV10": -0.2, "optB88-vdW": -0.2, "RPBE": -0.05, "range": "0.15 eV, 102% of their mean size (0.06 eV without RPBE)", "signs": "agree"}, "mean_of_all_copies_eV": {"rev-vdW-DF2": -0.15, "r²SCAN+rVV10": -0.13, "optB88-vdW": -0.17, "RPBE": -0.1}, "in_rev-vdW-DF2": {"copies_by_their_bonds": {"Al to 4 Al and 1 Ti": 5, "Al to 2 Al and 2 Ti": 4, "Al to 2 Al": 4, "Al to 2 Al and 1 Ti": 2}, "bonds_to_the_slab_Å": {"Al–Al": "2.63 to 2.93", "Al–Ti": "2.85 to 3.27"}, "to_the_nearest_other_copy_Å": "2.58 to 2.93", "contacts_of_bonding_length_between_copies": {"Al–Al": 25}, "mean_bader_charge_e": 0.04, "work_function_eV": 4.32, "largest_move_of_a_slab_atom_Å": 0.17, "the_last_copy_is_bonded": "Al to 2 Al", "the_last_copy's_wavenumbers_cm-1": "167 187 239", "structure_Å": "Al 6.09 0.00 1.53; Al 6.08 5.88 1.40; Al 10.12 1.66 1.55; Al -2.10 6.92 1.52; Al 2.07 0.91 1.54; Al 2.02 8.30 1.55; Al 2.07 -1.66 1.55; Al 2.05 5.35 1.40; Al 6.10 2.93 1.55; Al 10.12 -0.91 1.54; Al -1.96 4.32 1.52; Al 7.69 8.24 2.14; Al 0.44 2.99 2.13; Al 3.43 3.08 2.18; Al 4.69 8.15 2.18"}}, {"copies": 18, "per_nm²": 13.1, "each_further_copy_eV": {"rev-vdW-DF2": 0.06, "r²SCAN+rVV10": 0.05, "optB88-vdW": 0.1, "RPBE": -0.06, "range": "0.16 eV, of values near zero (0.05 eV without RPBE)", "signs": "differ, but only by RPBE's"}, "mean_of_all_copies_eV": {"rev-vdW-DF2": -0.11, "r²SCAN+rVV10": -0.1, "optB88-vdW": -0.12, "RPBE": -0.09}, "in_rev-vdW-DF2": {"copies_by_their_bonds": {"Al to 4 Al and 1 Ti": 12, "Al to 1 Al": 6}, "bonds_to_the_slab_Å": {"Al–Al": "2.77 to 2.94", "Al–Ti": "2.78 to 2.90"}, "to_the_nearest_other_copy_Å": "2.68 to 2.80", "contacts_of_bonding_length_between_copies": {"Al–Al": 41}, "mean_bader_charge_e": -0.04, "work_function_eV": 4.42, "largest_move_of_a_slab_atom_Å": 0.11, "the_last_copy_is_bonded": "Al to 4 Al and 1 Ti", "the_last_copy's_wavenumbers_cm-1": "159 214 221", "structure_Å": "Al 6.10 8.42 1.49; Al 6.02 5.62 1.54; Al -2.03 8.43 1.45; Al 4.09 1.32 2.92; Al -0.02 4.30 2.92; Al 10.15 2.92 1.40; Al 6.10 2.69 1.40; Al 0.01 7.05 2.91; Al 4.10 3.99 2.84; Al -0.04 1.62 2.84; Al 6.10 -0.08 1.48; Al 6.17 11.23 1.54; Al 2.10 5.66 1.53; Al 2.03 8.41 1.45; Al 2.03 2.81 1.36; Al 1.97 -0.04 1.53; Al -0.01 9.80 2.91; Al -2.04 5.70 1.48"}}, {"copies": 21, "per_nm²": 15.3, "each_further_copy_eV": {"rev-vdW-DF2": -0.08, "r²SCAN+rVV10": -0.08, "optB88-vdW": -0.08, "RPBE": -0.07, "range": "0.01 eV, of values near zero (0.00 eV without RPBE)", "signs": "agree"}, "mean_of_all_copies_eV": {"rev-vdW-DF2": -0.11, "r²SCAN+rVV10": -0.1, "optB88-vdW": -0.12, "RPBE": -0.09}, "in_rev-vdW-DF2": {"copies_by_their_bonds": {"Al to 4 Al and 1 Ti": 12, "Al to 1 Al": 9}, "bonds_to_the_slab_Å": {"Al–Al": "2.78 to 2.94", "Al–Ti": "2.81 to 2.87"}, "to_the_nearest_other_copy_Å": "2.69 to 2.80", "contacts_of_bonding_length_between_copies": {"Al–Al": 56}, "mean_bader_charge_e": -0.04, "work_function_eV": 4.4, "largest_move_of_a_slab_atom_Å": 0.1, "the_last_copy_is_bonded": "Al to 4 Al and 1 Ti", "the_last_copy's_wavenumbers_cm-1": "194 204 226", "structure_Å": "Al 4.07 4.18 2.94; Al -0.02 1.51 2.94; Al 0.00 4.26 2.94; Al 4.07 1.39 2.94; Al 10.18 2.87 1.47; Al 6.07 2.78 1.48; Al 8.11 10.05 2.87; Al 4.09 6.92 2.94; Al 6.08 5.55 1.47; Al -2.01 5.65 1.47; Al -0.01 7.05 2.94; Al 0.00 9.84 2.96; Al 10.09 0.07 1.50; Al 2.08 11.23 1.53; Al 2.01 8.37 1.42; Al -2.08 8.43 1.53; Al 4.08 9.61 2.86; Al 6.17 8.35 1.50; Al 2.03 5.59 1.48; Al 2.04 2.84 1.47; Al 2.05 0.06 1.42"}}, {"copies": 24, "per_nm²": 17.5, "each_further_copy_eV": {"rev-vdW-DF2": -0.22, "r²SCAN+rVV10": -0.25, "optB88-vdW": -0.21, "RPBE": -0.21, "range": "0.04 eV, 18% of their mean size (0.04 eV without RPBE)", "signs": "agree"}, "mean_of_all_copies_eV": {"rev-vdW-DF2": -0.12, "r²SCAN+rVV10": -0.12, "optB88-vdW": -0.13, "RPBE": -0.1}, "in_rev-vdW-DF2": {"copies_by_their_bonds": {"Al to 4 Al and 1 Ti": 12, "Al to 1 Al": 12}, "bonds_to_the_slab_Å": {"Al–Al": "2.86 to 2.91", "Al–Ti": "2.85"}, "to_the_nearest_other_copy_Å": "2.81", "contacts_of_bonding_length_between_copies": {"Al–Al": 72}, "mean_bader_charge_e": -0.04, "work_function_eV": 4.44, "largest_move_of_a_slab_atom_Å": 0.05, "the_last_copy_is_bonded": "Al to 4 Al and 1 Ti", "the_last_copy's_wavenumbers_cm-1": "190 212 214", "structure_Å": "Al 10.16 5.61 1.49; Al -2.03 11.23 1.49; Al 10.16 0.00 1.49; Al 2.03 5.61 1.49; Al 6.10 5.61 1.49; Al 2.03 11.23 1.49; Al 4.06 1.40 2.95; Al 4.06 7.01 2.95; Al 0.00 7.01 2.95; Al 8.13 1.40 2.95; Al 0.00 1.40 2.95; Al 8.13 7.02 2.95; Al 4.06 9.82 2.95; Al 8.13 4.21 2.95; Al 4.06 4.21 2.95; Al 8.13 9.82 2.95; Al 0.00 9.82 2.95; Al 0.00 4.21 2.95; Al 2.03 2.81 1.49; Al 2.03 8.42 1.49; Al -2.03 8.42 1.49; Al 6.10 2.81 1.49; Al 10.16 2.80 1.49; Al 6.10 8.42 1.49"}}], "denser_layers": "With 26 copies DFT's relaxations left no such layer: a copy rose out of contact with the slab (2 starts). So the last row is where the search ended, and a real layer may saturate before or after it.", "unevenness": "In rev-vdW-DF2 these counts lie above patches of a thinner and a denser layer: 3 (0.27 eV a cell), 6 (0.42 eV a cell), 9 (0.42 eV a cell), 18 (0.42 eV a cell), 21 (0.42 eV a cell). Either the copies gather into islands, or the cell or the search missed a lower arrangement.", "whether_the_methods_agree_on_further_copies": {"margin_eV": 0.05, "on_each_member's_sign": {"agree": 8, "disagree": 1}, "on_each_pair's_order": {"agree": 19, "disagree": 0, "too_close_to_tell": 17}}, "run_times": ["a search for a fragment's layers with the learned potential PET-MAD (114 atoms): 3,559 s on 16 vCPUs (AMD EPYC).", "anneals by molecular dynamics, and relaxations with a learned potential, and not DFT, 10 runs (85 to 110 atoms): 88 to 168 s each on one shared H100.", "relaxations with a learned potential, and not DFT, 10 runs (85 to 110 atoms): 1 to 2 s each on one shared H100.", "rev-vdW-DF2 relaxation of a slab in our DFT code, 34 runs (84 to 110 atoms): 24 to 222 s each on 16 vCPUs (AMD EPYC).", "rev-vdW-DF2 single point on a slab in our DFT code, with a search for lower electronic states, 11 runs (84 to 108 atoms): 22 to 600 s each on 16 vCPUs (AMD EPYC, Intel Xeon).", "r²SCAN+rVV10 single point on a slab in our DFT code, with a search for lower electronic states, 10 runs (84 to 108 atoms): 85 to 215 s each on 16 vCPUs (AMD EPYC).", "optB88-vdW single point on a slab in our DFT code, with a search for lower electronic states, 10 runs (84 to 108 atoms): 35 to 73 s each on 16 vCPUs (AMD EPYC, Intel Xeon).", "RPBE single point on a slab in our DFT code, with a search for lower electronic states, 10 runs (84 to 108 atoms): 26 to 61 s each on 16 vCPUs (AMD EPYC, Intel Xeon).", "rev-vdW-DF2 force constants of an adsorbate by finite differences in our DFT code, 9 runs (85 to 108 atoms): 80 to 130 s each on 16 vCPUs (AMD EPYC)."]}